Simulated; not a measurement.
{"formula": "LuPd3", "space_group": "Pm-3m", "property": "relaxed structure and ground state", "method": {"name": "r²SCAN", "program": "dft", "in_general": "The crystal is relaxed with density functional theory in a plane-wave PAW code, using r²SCAN, a meta-GGA functional, with spin. DFT starts from a learned potential's guess (PET-MAD or PET-OMat) where that lies near the starting structure, and from the starting structure too where the guess goes far. A few collinear magnetic orders are tried wherever a moment survives, and the relaxation keeps the starting symmetry unless such an order lowers it. All this is at 0 K, for perfectly ordered crystals, without zero-point energy, spin–orbit coupling, a Hubbard U or long-range dispersion forces."}, "structure": {"cell": {"a": 4.049}, "sites": [["Lu", "1a", 0, 0, 0], ["Pd", "3c", 0, 0.5, 0.5]], "relaxed_in": "r²SCAN", "starting_structure": "a measured one from the Crystallography Open Database", "before_relaxation": {"space_group": "Pm-3m", "cell": {"a": 4.029}, "sites": [["Lu", "1a", 0, 0, 0], ["Pd", "3c", 0, 0.5, 0.5]]}}, "values": {"volume_Å3_per_atom": 16.6, "density_g_per_cm3": 12.36, "formation_energy_eV_per_atom": -0.918, "cohesive_energy_eV_per_atom": 5.08, "band_gap_eV": 0.0, "magnetic_order": "none"}, "measured": ["Measured at an unlisted temperature: a = 4.029 Å (Erdmann and Keller, Journal of Solid State Chemistry 7, 40, 1973; COD 1523562). The relaxed volume is 1.5% larger."], "notes_on_the_results": {"notes": ["Relaxed LuPd₃: space group Pm-3m, 4 atoms in the primitive cell, 16.60 Å³ per atom, 12.36 g/cm³", "Neighbours: Lu has 12 Pd at 2.86 Å [cuboctahedron]. Pd has 4 Lu at 2.86 Å and 8 Pd at 2.86 Å [cuboctahedron].", "Formation energy: −0.918 eV per atom, from hcp Lu (space group P6_3/mmc, ferromagnetic in r²SCAN, unlike the real metal; the moments lower it by about 25 meV per atom) and fcc Pd (space group Fm-3m, ferromagnetic in r²SCAN, unlike the real metal; the moments lower it by about 10 meV per atom).", "Magnetism: no moments. No lower state came from starting with parallel spins.", "Band gap (r²SCAN): none, so it is a metal. The density of states at the Fermi level, averaged over about 0.1 eV, is 0.50 per eV per atom."]}, "run_times": {"this_calculation": ["r²SCAN single point, 4 runs (4 atoms): from 3 s (500 k-points, spin-polarised, light settings) to 4 s (128 k-points, spin-polarised) on 4 vCPUs (AMD EPYC), summing to 13 s.", "r²SCAN relaxation, 2 runs (4 atoms): 4 s (9×9×9 k-mesh, 5 steps) and 13 s (3,456 k-points, 4 steps) on 4 vCPUs (AMD EPYC).", "r²SCAN single point with band energies (4 atoms, 686 k-points, bands at 140 k-points): 5 s on 4 vCPUs (AMD EPYC).", "Together these used 2.3 vCPU-minutes."]}}